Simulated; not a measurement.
{"formula": "Se2S", "space_group": "C2", "property": "point defect", "of": {"defect": "P on S's site"}, "method": {"name": "HSE06 supercell at one k-point, with the atoms held where r²SCAN+rVV10 left them after a search in PBEsol, and corrected for its size", "program": "VASP 6.6.1, with our DFT code for the band gap and the permittivities, and pydefect 0.10.1 for the correction"}, "notes": ["Charges from +1 to −1 were calculated, in a supercell of 48 atoms whose images lie 11.5 Å apart. There, at one mean-value k-point, away from Γ, VASP relaxed ten defect structures with PBEsol, and then, with r²SCAN+rVV10, the best at each charge that the defect held. A relaxation stops, often at its first step in the second functional, once it is predicted to gain under 4 meV more in the first or 8 meV in the second, and that gain is counted. One that runs out of steps may have up to 50 meV left. The size correction (after Kumagai and Oba) uses a static permittivity of 6.5 to 12.2 by axis.", "Only the nearest neighbours are listed, so longer bonds may be left out.", "The remaining notes are on the crystal's structure and ground state.", "The gap in r²SCAN+rVV10 is typically 20 to 30% too narrow, by our tests."], "structure": {"cell": {"a": 7.288, "b": 4.448, "c": 4.824, "beta": 90.69}, "sites": [["Se", "4c", 0.1148, 0, 0.3256], ["S", "2a", 0, 0.6933, 0]], "relaxed_in": "r²SCAN+rVV10", "starting_structure": "a calculated one from the Alexandria database"}, "values": {"host_band_gap_eV": 2.05, "stable_charges": [0, -1], "transition_levels": [{"charges": "0/-1", "above_valence_band_eV": 1.0, "below_conduction_band_eV": 1.05}]}, "ground_state": {"method": "r²SCAN+rVV10", "program": "our DFT code", "energy_above_hull_meV_per_atom": 35, "magnetic_order": "none"}, "notes_on_the_results": {"notes": ["VASP then ran HSE06 on three of the defect's structures and on the perfect cell, with the atoms held. Those are the states that were stable in r²SCAN or might become so, and the hybrid hasn't tested any other charge. The valence-band top is the perfect cell's highest level, moved by r²SCAN's step from its k-point to the true top, and the gap of 2.0 eV is HSE06's by our DFT code.", "As the Fermi level rises through the gap, the defect's charge goes from 0 to −1. (0/−1) lies 1.00 eV above the valence-band top and 1.05 eV below the conduction-band bottom. No positive state was found to be stable in the gap.", "Counting from the valence-band top, the study from r²SCAN+rVV10's energies, in the same gap, has (0/−1) at 0.82 eV.", "At a charge of −1, it has 3 Se at 2.28 to 2.67 Å, where S had 2 Se at 2.24 Å, and lies 0.3 Å off the site. At a charge of 0, with one unpaired electron and 55% of the atoms' spin on one Se, it has 3 Se at 2.31 to 2.39 Å, where S had 2 Se at 2.24 Å, and lies 0.3 Å off the site, and one Se atom has moved 0.7 Å towards the defect's site."], "on_the_method": {"known_error": "Only two deep acceptors' levels were checked, which were 0.06 and 0.13 eV deeper than measured."}}, "run_times": {"this_property": ["Our DFT code, r²SCAN single point, 2 runs (3 atoms): 6 s (128 k-points) and 9 s (486 k-points) on 4 vCPUs (Intel Xeon).", "Our DFT code, r²SCAN single point with band energies, 3 runs (3 atoms, 128 k-points): from 6 s (bands at 27 k-points) to 11 s (bands at 215 k-points) on 4 vCPUs (Intel Xeon), summing to 24 s.", "Our DFT code, HSE06 single point with band energies (3 atoms, 180 k-points, bands at 7 k-points): 59 s on 16 vCPUs (Intel Xeon).", "Our DFT code, r²SCAN single point with band energies (3 atoms, 240 k-points, bands at 4 k-points): 4 s on 4 vCPUs (AMD EPYC).", "Our DFT code, r²SCAN DFPT Γ-point phonons, permittivity and Born charges with their ground state (3 atoms, 180 k-points, further k-points of its own for the field's response): 17 s on 16 vCPUs (Intel Xeon).", "pydefect, finite-size charge corrections, 11 runs: 2 s each on 4 vCPUs, summing to 22 s.", "Its runs, timed or not, include those on the perfect crystal, and the semilocal search for the defect's structures."]}}